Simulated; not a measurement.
{"formula": "Ba2SrWO6", "space_group": "C2/m", "property": "effective masses", "method": {"name": "r²SCAN without spin–orbit coupling or phonons, as the bare bands' conductivity masses, averaged over each edge's carriers at 300 K", "program": "The DFT code and BoltzTraP2 26.3.1", "known_error": "We have no test on bands as narrow as its holes', whose masses depend strongly on the functional, and whose real carriers often hop as small polarons, while in our tests the electrons' masses of 12 semiconductors were 8% off HSE06's."}, "notes": ["A carrier's mass is the harmonic mean over directions.", "The distance to the next band is the least at one k-point, among the states within 0.1 eV of the edge.", "Spin–orbit coupling on its heavy atoms can change the masses markedly.", "Coordinates of k are in the reciprocal axes of the conventional cell.", "The remaining notes are on the crystal's structure and ground state.", "In a wide-gap oxide of Ti, V, Nb, Ta, Mo or W, the gap in r²SCAN is typically 0 to 15% below the measured edge of absorption, by our tests."], "structure": {"cell": {"a": 10.444, "b": 6.036, "c": 6.138, "beta": 125.03}, "sites": [["Ba", "4i", 0.2477, 0, 0.7409], ["Sr", "2a", 0, 0, 0], ["W", "2d", 0, 0.5, 0.5], ["O", "4i", 0.2815, 0, 0.2089], ["O", "8j", 0.0404, 0.2749, 0.3233]], "relaxed_in": "r²SCAN", "starting_structure": "a calculated one from the Materials Project"}, "values": {"electron_mass_mₑ": 0.89, "electron_masses_by_direction_mₑ": {"along b": 0.66, "at 11° from c": 0.76, "at 11° from the normal to the bc plane": 1.9}, "electron_density_of_states_mass_mₑ": 1.1, "effective_density_of_conduction_states_at_300_K_per_cm3": 2.7e+19, "conduction_bottom_at": "zone-boundary point k = (1, 0, 0)", "distance_to_the_next_conduction_band_eV": 0.82, "hole_mass_mₑ": 3.4, "hole_masses_by_direction_mₑ": {"at 16° from a": 2.0, "at 16° from the normal to the ab plane": 4.4, "along b": 6.3}, "hole_density_of_states_mass_mₑ": 3.9, "effective_density_of_valence_states_at_300_K_per_cm3": 1.9e+20, "valence_top_at": "zone-boundary point k = (0, 0, 0.5)", "distance_to_the_next_valence_band_eV": 0.13}, "ground_state": {"method": "r²SCAN", "program": "dft", "energy_above_hull_meV_per_atom": 0, "magnetic_order": "none"}, "run_times": {"this_property": ["r²SCAN single point with band energies (10 atoms, 4×4×4 k-mesh, bands at 100 k-points): 8 s on 4 vCPUs (AMD EPYC).", "r²SCAN single point with band energies, 4 runs (10 atoms, 4×4×4 k-mesh): from 8 s (bands at 263 k-points) to 11 s (bands at 320 k-points) on 16 vCPUs (AMD EPYC), summing to 39 s.", "BoltzTraP2, band interpolation and Boltzmann transport (10 atoms, 8 bands, 613 irreducible k-points): 16 s on 4 vCPUs (AMD EPYC).", "Together these used 12 vCPU-minutes."]}}